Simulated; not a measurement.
{"formula": "BaMgGa3", "space_group": "Cmcm", "property": "plasma frequency and Fermi velocity", "method": {"name": "r²SCAN", "program": "The DFT code and BoltzTraP2 26.3.1", "known_error": "In our tests on 28 metals, its plasma frequencies missed the measured ones by 13% in the median and were mostly too high, most of all in the magnets Fe and FeSn, at 1.7 and 2.6 times the measured."}, "notes": ["BoltzTraP2 interpolated the bands from 983 irreducible k-points. The sums over the Fermi surface are at 300 K, without spin–orbit coupling. The plasma frequency is Drude's, unscreened. All electrons are taken to have one mean free path λ, which isn't calculated. Correlations that make electrons heavier are left out."], "values": {"plasma_frequency_eV": 3.34, "rms_fermi_velocity_1e5_m_per_s": 4.96, "resistivity_times_mean_free_path_1e-16_ohm_m2": 22.9, "lowest_plasma_frequency_eV": 2.61, "highest_plasma_frequency_eV": 4.26, "resistivity_times_mean_free_path_along_best_axis_1e-16_ohm_m2": 14.4, "resistivity_times_mean_free_path_along_worst_axis_1e-16_ohm_m2": 38.5}, "structure": {"cell": {"a": 4.708, "b": 24.98, "c": 4.336}, "sites": [["Ba", "4c", 0, 0.0799, 0.25], ["Mg", "4c", 0, 0.7933, 0.25], ["Ga", "4c", 0, 0.3676, 0.25], ["Ga", "4c", 0, 0.4749, 0.25], ["Ga", "4c", 0, 0.6844, 0.25]], "relaxed_in": "r²SCAN", "starting_structure": "a calculated one from the Alexandria database"}, "ground_state": {"method": "r²SCAN", "program": "dft", "energy_above_hull_meV_per_atom": 92, "magnetic_order": "none"}, "notes_on_the_results": {"notes": ["The plasma frequency is 4.26 eV along c, 2.91 along a and 2.61 along b, with a root mean square of 3.34. On their own k-mesh, these sums have 0.44 states per eV and atom at the Fermi level.", "The resistivity times λ is 14.4 × 10⁻¹⁶ Ω m² along c, 28.3 along a and 38.5 along b, with a harmonic mean of 22.9.", "The remaining notes are on the crystal's structure and ground state.", "The crystal lies 92 meV per atom above another structure of this formula, one built by analogy with a form of BaMgIn₃, in space group I-4m2."]}, "run_times": {"this_property": ["r²SCAN single point with band energies, 7 runs (10 atoms, 243 k-points): from 5 s (bands at 65 k-points) to 26 s (bands at 983 k-points) on 16 vCPUs, summing to 2.1 min.", "BoltzTraP2, band interpolation and Boltzmann transport, 4 runs (10 atoms, 7 bands): from 3 s (65 irreducible k-points) to 7 s (983 irreducible k-points) on 4 vCPUs (AMD EPYC), summing to 19 s.", "Together these used 34 vCPU-minutes."]}}